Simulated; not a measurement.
{"formula": "SiC", "crystal": "3C-SiC", "space_group": "F-43m", "property": "how much a point defect lowers the lattice thermal conductivity", "of": {"defect": "V on Si's site", "site": "4a (0, 0, 0)", "charge": 1, "unpaired_electrons": 0, "guest's_distance_from_that_site_in_r²SCAN_Å": 0.0, "masses_amu": {"V": 50.9, "Si": 28.1}, "1e20_per_cm3_as_percent_of_the_atoms": 0.1}, "series": ["Defects on Si's site in 3C-SiC, at a charge of +1, as scatterers of heat", "V on Si's site in 3C-SiC, at each charge, as a scatterer of heat", "V on Si's site in different crystals, at a charge of +1, as a scatterer of heat"], "method": {"programs": "VASP 6.6.1 for the forces, phono3py 4.13 for three-phonon scattering and the Boltzmann equation, FourPhonon 1.3 for four-phonon scattering, and our own scripts for the sum over the three lowest branches, isotope scattering (by Tamura's formula), relaxations, force constants and T-matrix", "steps": ["The defect's spin and starting structure were taken from a separate search of ours in VASP, among several structures. By that search's energies in r²SCAN, set against HSE06's band edges, this is its stable charge for Fermi levels from 0 to 1.4 eV above the valence-band top, in a gap of 2.23 eV.", "It was relaxed in r²SCAN in supercells of 64 and 216 sites, and from r²SCAN's structure in HSE06 and in PBEsol in 64, each at that method's own lattice constants, in a uniform background charge. Since one k-point can distort a defect in the small supercell, r²SCAN relaxed it there with 4 symmetric ones, and the force that one alone then leaves was taken out of the other two methods' relaxations. Its distances and stretching constants are given for the large supercell in r²SCAN, and for the small one in the other two.", "In each of those, force constants were calculated for the guest and its first neighbours, and for any far-moved or spin-bearing atoms and their neighbours, by moves of ±0.02 Å, with symmetry used for equivalent atoms. In r²SCAN's small supercell that was done for the nearest 17 atoms, out to about the second neighbours, and every method takes the outer ones' part from there. HSE06 and PBEsol take the change from the small supercell to the large one from r²SCAN. Further out, to about 8 Å, the change in the force constants comes from the defect's strain and the pure crystal's third-order constants.", "Each phonon's rate of scattering is the T-matrix's, which holds to all orders for one defect in an endless crystal (after Mingo and others, 2010). It's averaged over the defect's orientations, multiplied by the concentration, and added to the phonon's other rates. A rate that is given for a frequency is a weighted mean over the phonons within about 12% of it, each scaled to it as the fourth power (or within about 20% and as the square, for the pure crystal's). So near a sharp resonance it can be far from the rate at that very frequency. Mass and bonds interfere, so their separate parts don't add up to the whole. A resonance here is a frequency at which one scattering channel's phase shift rises through an odd multiple of π/2, where that channel scatters as strongly as it can. It may be sharp or very broad, and is counted only if the shift goes on by at least 0.1π before it falls back. The shifts are found with the crystal's spectrum smoothed over about 0.2% of its highest frequency, so a resonance that needs a sharper feature of that spectrum, such as a flat band's edge, isn't counted. In 200 tests on coarser grids of frequencies and wavevectors, 96% gave the same result within 3%. In the others the lowest resonance moved by up to 60%, or was found on only one grid.", "The pure crystal was relaxed in each method, at 0 K and with no thermal expansion. HSE06's was relaxed in r²SCAN with the hybrid's change in the forces and stress added, as found in a supercell of 64 atoms.", "Its harmonic force constants come from moving each atom by ±0.02 Å, in r²SCAN in a supercell of 216 atoms. HSE06's and PBEsol's are those, plus the method's own difference from r²SCAN in 64 atoms. Each supercell has one k-point, away from Γ, and a cutoff of 420 eV. The dipoles' long-range part has VASP's Born charges in PBEsol, and the electronic permittivity in r²SCAN from our DFT code. It's multiplied by 1.02 in HSE06 and 0.92 in PBEsol, as fitted to their distant force constants.", "Its third- and fourth-order constants were fitted to the forces in small, randomly shaken supercells, in r²SCAN and in PBEsol. HSE06 has no fit of its own. It takes r²SCAN's, with the third order multiplied by 1.02, the ratio of the two methods' cubic forces in one shaken supercell.", "The conductivity is the lattice's alone, with three-phonon, four-phonon and natural isotope scattering, and is a mean over directions unless one is named. Relaxation times were summed over a mesh of 29,791 wavevectors, except in the three lowest branches, which our own script summed over 6,000 distinct ones that crowd towards Γ. There the three- and four-phonon rates are interpolated, with the three-phonon ones near Γ calculated on meshes two and four times as fine. For longer waves than were calculated, both are taken to fall as the square of the frequency. What the full solution of the Boltzmann equation adds to the relaxation times' result was taken from a mesh of 9,261 wavevectors, and the tunnelling between branches was added."], "known_error": "This method missed our pass mark against measurements at 300 K. For 11 impurities that give few free carriers, r²SCAN's added thermal resistivity is typically off by a factor of 1.6, either way, where the mark was 1.5. The worst three are off by 2.5 to 3, and the conductivity itself typically by 22%. Of 21 pairs of their samples that differ clearly, 15 are in the right order. A twelfth impurity gave no result. It's much worse for dopants that give free carriers. For five in Si, 3C-SiC and GaN, the measured added resistivity is typically four times r²SCAN's, and can be far more, probably because the carriers' own scattering is left out. So these values aren't those of a crystal with that many free carriers. The change in the force constants is cut off beyond the nearest atoms, in every method alike. Against r²SCAN's own forces for a frozen sound wave, on ten dopants, that put the bonds' part of the scattering off by about 10% in the middle of the acoustic band, and by a typical factor of 1.5 (2.7 at worst) at the lowest frequencies tested, either way. Against published calculations of 12 defects, r²SCAN's added resistivity is within 40% for nine. For three shallow dopants it's about two to four times smaller than theirs, which we haven't explained."}, "results": {"r²SCAN": {"mean_conductivity_at_300_K_without_free_carriers_W_per_m_K": {"pure": 477, "1e17 per cm³": 476, "1e18 per cm³": 469, "1e19 per cm³": 417, "1e20 per cm³": 264, "1e21 per cm³": 113}, "defects_per_cm3_that_lower_it_by": {"a tenth": 7.4e+18, "half": 1.4e+20}, "with_1e20_defects_per_cm3": {"fall_at_300_K_percent": 45, "added_thermal_resistivity_at_300_K_m_K_per_kW": 1.7, "conductivity_at_300_K_with_part_of_the_scattering_W_per_m_K": {"the change of mass alone": 321, "the change of the bonds alone": 347}, "other_conductivities_W_per_m_K": {"at 200 K": {"pure": 921, "with_defects": 419}, "at 400 K": {"pure": 317, "with_defects": 197}, "at 600 K": {"pure": 190, "with_defects": 134}, "with boundaries that limit free paths to 20 nm, at 300 K": {"pure": 37.9, "with_defects": 30.9}, "with boundaries that limit free paths to 100 nm, at 300 K": {"pure": 115, "with_defects": 70.9}, "with boundaries that limit free paths to 1000 nm, at 300 K": {"pure": 282, "with_defects": 137}}, "below_which_half_of_the_heat_is_carried_by_relaxation_times_at_300_K": {"frequency_THz": {"pure": 5.7}, "free_path_nm": {"pure": 470}}, "mean_scattering_rates_of_phonons_at_300_K_per_ns": {"2 THz": {"by_the_defects": 0.15, "by_their_mass_alone": 0.047, "by_their_bonds_alone": 0.1, "in_the_pure_crystal": 1.9}, "3 THz": {"by_the_defects": 0.85, "by_their_mass_alone": 0.28, "by_their_bonds_alone": 0.53, "in_the_pure_crystal": 9.2}, "4 THz": {"by_the_defects": 3.1, "by_their_mass_alone": 1.1, "by_their_bonds_alone": 1.7, "in_the_pure_crystal": 8.1}, "6 THz": {"by_the_defects": 35, "by_their_mass_alone": 12, "by_their_bonds_alone": 7.8, "in_the_pure_crystal": 25}, "8 THz": {"by_the_defects": 140, "by_their_mass_alone": 73, "by_their_bonds_alone": 27, "in_the_pure_crystal": 28}, "12 THz": {"by_the_defects": 61, "by_their_mass_alone": 36, "by_their_bonds_alone": 32, "in_the_pure_crystal": 100}}}, "lowest_resonance": "none up to 13 THz, below which over 90% of the pure crystal's heat is carried", "the_guest's_neighbours": [{"to": "4 C", "distance_Å": 1.92, "stretching_constant_eV_per_Å2": 12.9}], "Si's_neighbours_in_the_pure_crystal": [{"to": "4 C", "distance_Å": 1.89, "stretching_constant_eV_per_Å2": 10.0}], "principal_stiffnesses_against_moving_that_atom_alone_eV_per_Å2": {"V": [28.0, 28.0, 28.0], "Si in the pure crystal": [26.3, 26.3, 26.3]}}, "HSE06": {"mean_conductivity_at_300_K_without_free_carriers_W_per_m_K": {"pure": 517, "1e17 per cm³": 516, "1e18 per cm³": 508, "1e19 per cm³": 450, "1e20 per cm³": 279, "1e21 per cm³": 116}, "defects_per_cm3_that_lower_it_by": {"a tenth": 7.2e+18, "half": 1.3e+20}, "with_1e20_defects_per_cm3": {"fall_at_300_K_percent": 46, "added_thermal_resistivity_at_300_K_m_K_per_kW": 1.7, "conductivity_at_300_K_with_part_of_the_scattering_W_per_m_K": {"the change of mass alone": 342, "the change of the bonds alone": 371}, "other_conductivities_W_per_m_K": {"at 200 K": {"pure": 986, "with_defects": 435}, "at 400 K": {"pure": 344, "with_defects": 210}, "at 600 K": {"pure": 207, "with_defects": 144}, "with boundaries that limit free paths to 20 nm, at 300 K": {"pure": 39.1, "with_defects": 31.9}, "with boundaries that limit free paths to 100 nm, at 300 K": {"pure": 121, "with_defects": 74.5}, "with boundaries that limit free paths to 1000 nm, at 300 K": {"pure": 305, "with_defects": 146}}, "below_which_half_of_the_heat_is_carried_by_relaxation_times_at_300_K": {"frequency_THz": {"pure": 5.8}, "free_path_nm": {"pure": 510}}, "mean_scattering_rates_of_phonons_at_300_K_per_ns": {"2 THz": {"by_the_defects": 0.16, "by_their_mass_alone": 0.047, "by_their_bonds_alone": 0.11, "in_the_pure_crystal": 1.9}, "3 THz": {"by_the_defects": 0.88, "by_their_mass_alone": 0.28, "by_their_bonds_alone": 0.56, "in_the_pure_crystal": 8.5}, "4 THz": {"by_the_defects": 3.2, "by_their_mass_alone": 1.1, "by_their_bonds_alone": 1.8, "in_the_pure_crystal": 7.4}, "6 THz": {"by_the_defects": 36, "by_their_mass_alone": 12, "by_their_bonds_alone": 7.8, "in_the_pure_crystal": 22}, "8 THz": {"by_the_defects": 130, "by_their_mass_alone": 71, "by_their_bonds_alone": 28, "in_the_pure_crystal": 28}, "12 THz": {"by_the_defects": 59, "by_their_mass_alone": 36, "by_their_bonds_alone": 31, "in_the_pure_crystal": 91}}}, "lowest_resonance": "none up to 13 THz, below which over 90% of the pure crystal's heat is carried", "the_guest's_neighbours": [{"to": "4 C", "distance_Å": 1.91, "stretching_constant_eV_per_Å2": 13.1}], "Si's_neighbours_in_the_pure_crystal": [{"to": "4 C", "distance_Å": 1.88, "stretching_constant_eV_per_Å2": 10.5}], "principal_stiffnesses_against_moving_that_atom_alone_eV_per_Å2": {"V": [28.5, 28.5, 28.5], "Si in the pure crystal": [27.0, 27.0, 27.0]}}, "PBEsol": {"mean_conductivity_at_300_K_without_free_carriers_W_per_m_K": {"pure": 463, "1e17 per cm³": 462, "1e18 per cm³": 455, "1e19 per cm³": 405, "1e20 per cm³": 247, "1e21 per cm³": 101}, "defects_per_cm3_that_lower_it_by": {"a tenth": 7.5e+18, "half": 1.2e+20}, "with_1e20_defects_per_cm3": {"fall_at_300_K_percent": 47, "added_thermal_resistivity_at_300_K_m_K_per_kW": 1.9, "conductivity_at_300_K_with_part_of_the_scattering_W_per_m_K": {"the change of mass alone": 312, "the change of the bonds alone": 321}, "other_conductivities_W_per_m_K": {"at 200 K": {"pure": 892, "with_defects": 387}, "at 400 K": {"pure": 306, "with_defects": 185}, "at 600 K": {"pure": 182, "with_defects": 127}, "with boundaries that limit free paths to 20 nm, at 300 K": {"pure": 37.5, "with_defects": 30.2}, "with boundaries that limit free paths to 100 nm, at 300 K": {"pure": 113, "with_defects": 69.0}, "with boundaries that limit free paths to 1000 nm, at 300 K": {"pure": 279, "with_defects": 133}}, "below_which_half_of_the_heat_is_carried_by_relaxation_times_at_300_K": {"frequency_THz": {"pure": 5.5}, "free_path_nm": {"pure": 510}}, "mean_scattering_rates_of_phonons_at_300_K_per_ns": {"2 THz": {"by_the_defects": 0.2, "by_their_mass_alone": 0.054, "by_their_bonds_alone": 0.14, "in_the_pure_crystal": 2.6}, "3 THz": {"by_the_defects": 1.1, "by_their_mass_alone": 0.33, "by_their_bonds_alone": 0.74, "in_the_pure_crystal": 8.7}, "4 THz": {"by_the_defects": 4.2, "by_their_mass_alone": 1.3, "by_their_bonds_alone": 2.4, "in_the_pure_crystal": 7.2}, "6 THz": {"by_the_defects": 55, "by_their_mass_alone": 17, "by_their_bonds_alone": 11, "in_the_pure_crystal": 25}, "8 THz": {"by_the_defects": 120, "by_their_mass_alone": 67, "by_their_bonds_alone": 38, "in_the_pure_crystal": 32}, "12 THz": {"by_the_defects": 65, "by_their_mass_alone": 32, "by_their_bonds_alone": 37, "in_the_pure_crystal": 100}}}, "lowest_resonance": "none up to 13 THz, below which over 90% of the pure crystal's heat is carried", "the_guest's_neighbours": [{"to": "4 C", "distance_Å": 1.92, "stretching_constant_eV_per_Å2": 12.9}], "Si's_neighbours_in_the_pure_crystal": [{"to": "4 C", "distance_Å": 1.89, "stretching_constant_eV_per_Å2": 10.1}], "principal_stiffnesses_against_moving_that_atom_alone_eV_per_Å2": {"V": [27.1, 27.1, 27.1], "Si in the pure crystal": [25.2, 25.2, 25.2]}}}, "agreement": "At 300 K, 1e20 of these defects per cm³ lower the mean conductivity by 45% in r²SCAN, 46% in HSE06 and 47% in PBEsol. So the methods agree closely on the added resistivity, whose largest value is 1.14 times the smallest. Beside that of the Si that it replaces, the guest's mean stiffness is 6% higher in r²SCAN, 6% higher in HSE06 and 7% higher in PBEsol. In every method the changes of mass and of the bonds scatter about equally. None of them has a resonance in the range that was searched.", "structure": {"host": {"cell_in_Å": {"r²SCAN": {"a": 4.354}, "HSE06": {"a": 4.344}, "PBEsol": {"a": 4.358}}, "sites_in_r²SCAN": [["Si", "4a", 0.0, 0.0, 0.0], ["C", "4c", 0.25, 0.25, 0.25]], "starting_structure": "a measured one from the Crystallography Open Database"}, "the_guest's_place_in_r²SCAN_as_fractions_of_the_cell": [0.0, 0.0, 0.0], "nearby_atoms_in_r²SCAN_in_Å_from_the_guest_with_x_along_a_and_y_in_the_plane_of_a_and_b": [["V", 0.0, 0.0, 0.0], ["C", 1.11, 1.11, 1.11], ["C", -1.11, -1.11, 1.11], ["C", -1.11, 1.11, -1.11], ["C", 1.11, -1.11, -1.11], ["Si", 2.19, 2.19, -0.02], ["Si", -2.2, -0.02, -2.19], ["Si", 0.02, 2.19, -2.19], ["Si", 2.19, -0.02, 2.2], ["Si", 2.19, -2.2, 0.02], ["Si", -0.02, -2.2, -2.19], ["Si", 2.19, 0.02, -2.19], ["Si", -2.2, 2.19, 0.02], ["Si", -0.02, 2.19, 2.2], ["Si", -2.2, -2.2, -0.02], ["Si", 0.02, -2.2, 2.2], ["Si", -2.2, 0.02, 2.2]]}, "notes": {"on all the methods": ["These values are for this defect alone, spread at random, with no clusters or precipitates. The higher concentrations may be far more than the crystal can dissolve.", "A charged defect comes with free carriers or with other defects that balance its charge, and their own scattering is left out, as is any heat that carriers conduct. For a shallow dopant, the free carriers can scatter more than the dopant does.", "The charge's pull on the ions is included only within the supercell. In 16 tests in r²SCAN, carrying it on to 11 Å by Coulomb's law typically raised the added resistivity by about 10% (from −4 to +21%), so it's probably a little low here, unless other charges screen that pull. The rates at the lowest frequencies typically rose by half, and at most nearly threefold, while some others fell. In 56 more tests it moved the lowest resonance by over 10% in about a tenth, and at most by a factor of two.", "Spin–orbit coupling is left out.", "In r²SCAN, the added resistivity at 1e20 per cm³ changes by 4.1% without the finest mesh of wavevectors, by relaxation times, and by 6% if the second neighbours' own force constants come from the strain alone.", "In the small supercell, one k-point leaves a force of up to 0.17 eV/Å in r²SCAN on the structure that was relaxed with several. So the defect feels its periodic images strongly there, and the other methods' differences from r²SCAN are less sure.", "The pure crystal's own force constants and scattering rates were calculated once beforehand, in 93 core-hours, which the runs below leave out.", "VASP prints its BRMIX warning once in a charged cell's first, rough run, since that starts from neutral atoms' density. That one is harmless."]}, "run_times": ["r²SCAN relaxation in VASP, 2 runs (64 to 216 atoms): 283 to 673 s each on 32 vCPUs (AMD EPYC).", "r²SCAN relaxation in VASP (64 atoms): 44 s on 16 vCPUs (AMD EPYC).", "r²SCAN force constants in VASP (64 atoms): 580 s on 16 vCPUs (AMD EPYC).", "the change in the force constants, and the supercell's stability, 4 runs: 2 to 3 s each on 4 vCPUs (AMD EPYC, Intel Xeon).", "r²SCAN force constants in VASP, 2 runs (216 atoms): 929 to 1,143 s each on 32 vCPUs (AMD EPYC).", "the T-matrix, and the Boltzmann equation in phono3py, 3 runs: 328 to 372 s each on 16 vCPUs (AMD EPYC, Intel Xeon).", "the scattering's phase shifts, for any resonances, 3 runs: 94 to 118 s each on 16 vCPUs (AMD EPYC, Intel Xeon).", "HSE06 relaxation in VASP (64 atoms): 182 s on 16 vCPUs (AMD EPYC).", "HSE06 force constants in VASP (64 atoms): 637 s on 16 vCPUs (AMD EPYC).", "PBEsol relaxation in VASP (64 atoms): 60 s on 16 vCPUs (Intel Xeon).", "PBEsol force constants in VASP (64 atoms): 95 s on 16 vCPUs (Intel Xeon)."]}